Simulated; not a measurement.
{"formula": "C16H18N2S2", "space_group": "P2_1/c", "property": "relaxed structure and formation energy", "method": {"name": "r²SCAN+rVV10", "program": "dft", "known_error": "On molecular and organic crystals with hydrogen in our tests, none with a Hubbard U, it put 14 formation energies 0.1 eV per atom below their measured enthalpies, and made volumes 5% too small, on average. Its competing phases and elements may have used any of our builds. Put on one zero, their energies agreed within 0.13 meV per atom in nine of ten, but about one magnetic run in fifty ended in another state."}, "notes": ["The hull is built from a list of measured and predicted phases of these elements, in the same method. Most of those were relaxed by a learned potential and then loosely by DFT, which in a few left the potential's cell as it was.", "The formation energy leaves out zero-point energy, which matters with so much hydrogen.", "The cohesive energy is relative to free atoms, and not to free molecules.", "An organic compound can lie far above the hull and still keep, since its bonds change only over high barriers.", "The groups are judged by their atoms' distances, and leave out bonds to metals.", "A label such as C1 counts that element's sites, in the structure's order.", "The formation energy is relative to graphite, H₂ molecules, N₂ molecules and orthorhombic S₈.", "Our list of phases has no other structure of this formula, so none was compared.", "In a crystal of molecules, the gap in r²SCAN+rVV10 was typically 35 to 45% narrower than by G₀W₀ in our tests."], "structure": {"cell": {"a": 6.184, "b": 7.256, "c": 17.212, "beta": 106.12}, "sites": [["C", "4e", 0.026, 0.2067, 0.2944], ["C", "4e", 0.0546, 0.0802, 0.3589], ["C", "4e", 0.1455, -0.0026, 0.6368], ["C", "4e", 0.1767, 0.1345, 0.5804], ["C", "4e", 0.195, 0.7239, 0.2493], ["C", "4e", 0.3761, 0.1522, 0.0259], ["C", "4e", 0.3913, 0.5395, 0.5642], ["C", "4e", 0.4178, 0.6867, 0.5045], ["H", "4e", 0.0247, 0.1723, 0.5325], ["H", "4e", 0.1617, 0.2189, 0.7801], ["H", "4e", 0.2157, 0.043, 0.4001], ["H", "4e", 0.2231, 0.1563, 0.9743], ["H", "4e", 0.2684, 0.6925, 0.8018], ["H", "4e", 0.2413, 0.5654, 0.5847], ["H", "4e", 0.2706, 0.6868, 0.4513], ["H", "4e", 0.4279, 0.6762, 0.0319], ["H", "4e", 0.4646, 0.0423, 0.8817], ["N", "4e", 0.3674, 0.2081, 0.5852], ["S", "4e", 0.369, 0.5869, 0.2126]], "relaxed_in": "r²SCAN+rVV10", "before_relaxation": {"source": "a measured one from the Crystallography Open Database", "space_group": "P2_1/c", "cell": {"a": 6.217, "b": 7.5, "c": 17.491, "beta": 103.61}, "sites": [["C", "4e", 0.0168, 0.1968, 0.2959], ["C", "4e", 0.0443, 0.0731, 0.3581], ["C", "4e", 0.1517, 0.006, 0.6375], ["C", "4e", 0.1847, 0.1414, 0.5823], ["C", "4e", 0.1948, 0.7103, 0.2453], ["C", "4e", 0.3783, 0.1473, 0.0272], ["C", "4e", 0.3961, 0.5366, 0.5653], ["C", "4e", 0.4227, 0.6811, 0.5071], ["H", "4e", 0.061, 0.1691, 0.543], ["H", "4e", 0.127, 0.239, 0.784], ["H", "4e", 0.173, 0.045, 0.391], ["H", "4e", 0.2458, 0.153, 0.9848], ["H", "4e", 0.2543, 0.718, 0.7893], ["H", "4e", 0.273, 0.558, 0.586], ["H", "4e", 0.2902, 0.679, 0.4662], ["H", "4e", 0.4271, 0.705, 0.0311], ["H", "4e", 0.4806, 0.037, 0.8896], ["N", "4e", 0.369, 0.2153, 0.5856], ["S", "4e", 0.3671, 0.5728, 0.21]]}}, "values": {"formation_energy_eV_per_atom": -0.01, "energy_above_hull_meV_per_atom": 186, "cohesive_energy_eV_per_atom": 4.78, "band_gap_eV": 3.16, "gap_is_direct": false, "least_direct_gap_eV": 3.17, "density_g_per_cm3": 1.35, "volume_Å3_per_atom": 9.76, "magnetic_order": "none", "covalent_groups_of_non_metals_per_formula_unit": {"C16H18N2S2": 1}, "dimensions_of_bonding": 0, "is_polar": false, "nearest_neighbours_Å": {"C–H": 1.08, "C–N": 1.28, "C–C": 1.37, "C–S": 1.71}, "neighbours": {"C1 and C2": "1 H at 1.08 Å and 2 C at 1.37 to 1.41 Å (C–C–C 112 to 113°)", "C3": "2 C at 1.38 and 1.44 Å (127° apart) and 1 S at 1.73 Å", "C4": "1 H at 1.10 Å, 1 N at 1.28 Å and 1 C at 1.44 Å (N–C–C 123°)", "C5": "1 H at 1.08 Å, 1 C at 1.37 Å and 1 S at 1.71 Å (C–C–S 112°)", "C6": "1 H at 1.10 Å, 1 N at 1.45 Å and 2 C at 1.53 Å", "C7 and C8": "2 H at 1.10 Å (107° apart) and 2 C at 1.52 to 1.53 Å (C–C–C 111 to 112°)", "H1, H2, H3, H4, H5, H6, H7, H8 and H9": "1 C at 1.08 to 1.10 Å", "N": "2 C at 1.28 and 1.45 Å (117° apart)", "S": "2 C at 1.71 and 1.73 Å (92° apart)"}, "lowest_mixture_of_other_formulas": [{"formula": "C", "share_of_atoms": 0.355}, {"formula": "CH4", "space_group": "I-43m", "share_of_atoms": 0.329, "formation_energy_eV_per_atom": -0.258, "structure_is_from": "the Materials Project"}, {"formula": "(NH4)2S", "space_group": "Fm-3m", "share_of_atoms": 0.217, "formation_energy_eV_per_atom": -0.377, "structure_is_from": "OQMD"}, {"formula": "(NH4)2S5", "space_group": "P2_1/c", "share_of_atoms": 0.099, "formation_energy_eV_per_atom": -0.3, "structure_is_from": "the Materials Project"}], "energy_above_that_mixture_meV_per_atom": 186}, "measured": ["Measured at an unlisted temperature: a = 6.217 Å, b = 7.500 Å, c = 17.491 Å and β = 103.61° (Lee and Lee, Acta Crystallographica E, 2009; COD 2223530). The relaxed volume is 6.4% smaller. In the measured cell, the relaxed fractional coordinates put every atom but H within 0.13 Å of its measured place, and every H within 0.29 Å. A measured place of H is often rough, above all where it was found with X-rays, which hardly see H and put it too near the atom that it is bonded to."], "notes_on_the_results": {"notes": ["DFT reaches this structure both by itself and after a learned potential has taken the relaxation's first steps. No distortion of lower symmetry was looked for, except any that an order of spins or orbitals brings, so the crystal may be unstable against one.", "Its volume ends 6% smaller than in the measured structure from which it began. The calculation leaves out thermal and zero-point expansion.", "The strongest bonds, judged by their lengths, form separate C₁₆H₁₈N₂S₂ groups, and the shortest contact between those is H–H at 2.18 Å. Between atoms other than H it is C–N at 3.38 Å.", "No moments survive from a start with parallel spins.", "The band gap is indirect, from the zone-boundary point k = (0.5, 0, 0) to a point near k = (0.31, 0, 0.22). At their nearest, the two edges' k-points lie 0.20 Å⁻¹ apart. The least direct gap lies at the zone-boundary point k = (0.5, 0, 0). Here k is in the reciprocal axes of the conventional cell."]}, "run_times": {"relaxation_and_ground_state": ["The learned potential PET-MAD, first guess at the structure, which DFT may not use (76 atoms): 29 s on 4 vCPUs (AMD EPYC).", "r²SCAN+rVV10 single point, 2 runs (76 atoms, 12 k-points, spin-polarised): 25 to 31 s each on 16 vCPUs (Intel Xeon).", "r²SCAN+rVV10 relaxation, 4 runs (76 atoms): from 10 s (60 k-points, 2 steps) to 33 s (12 k-points, 14 steps) on 16 vCPUs, summing to 67 s.", "r²SCAN+rVV10 single point with band energies, 2 runs (76 atoms, 12 k-points): 6 s (bands at 17 k-points) and 35 s (bands at 58 k-points) on 16 vCPUs.", "Together these used 46 vCPU-minutes."]}}